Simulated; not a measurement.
{"formula": "SrTiO3", "space_group": "Imma", "property": "quasiparticle band gap", "method": {"name": "G₀W₀ from r²SCAN with the DFT code's correction for the incomplete basis, without phonons or spin–orbit coupling, but for the values that name the coupling", "program": "The DFT code, with the basis correction from", "known_error": "In our tests on 28 compounds of Ti, V or Cr, G₀W₀ from r²SCAN with the basis correction and the self-energy's diagonal alone missed 9 measured band gaps by 0.3 eV on average (by 6% in the median) and by 0.9 at worst, and was too wide in 7 and too narrow in 2. It lay from 0.27 eV below to 2.61 eV above the 19 measured optical gaps, which excitons can lower, and differed from them by 32% in the median. Spin–orbit coupling was included in 24 of those tests."}, "notes": ["For the gap with spin–orbit coupling, each band edge is moved as the coupling moves it in r²SCAN.", "Excitons absorb light below this gap: by some tens of meV in a covalent semiconductor, by up to several tenths of an eV in an oxide, and by 1 to 4 eV where molecular ions or separate groups, such as NO₂⁻ or VO₄³⁻, hold them.", "Coordinates of k are in the reciprocal axes of the conventional cell."], "caution": "Some of these results are doubtful; see the notes after them.", "structure": {"cell": {"a": 5.522, "b": 7.805, "c": 5.53}, "sites": [["Sr", "4e", 0, 0.25, 0.5003], ["Ti", "4a", 0, 0, 0], ["O", "4e", 0, 0.25, 0.0228], ["O", "8g", 0.25, 0.5115, 0.25]], "relaxed_in": "r²SCAN", "starting_structure": "a calculated one from the Open Quantum Materials Database"}, "values": {"band_gap_eV": 3.5, "gap_type": "direct, or nearly so", "valence_top_at": "Γ", "conduction_bottom_at": "Γ", "least_direct_gap_eV": 3.5, "numerical_error_eV": 0.25, "quasiparticle_weight_at_valence_top": 0.74, "quasiparticle_weight_at_conduction_bottom": 0.75, "gap_between_the_same_states_in_r²SCAN_eV": 2.31, "gap_between_the_same_states_with_bare_exchange_eV": 14.4, "band_gap_with_spin_orbit_eV": 3.48, "least_direct_gap_with_spin_orbit_eV": 3.48}, "measured": ["The measured band gap is 3.25 eV, at an unstated temperature, for the crystal whose published structure has space group Pm-3m (quoted by Ricca and Aschauer, arXiv:2202.01073, 2022).", "The measured least direct gap is 3.77 eV, at 300 K, by spectroscopic ellipsometry, on a single crystal, for the crystal whose published structure has space group Pm-3m (Rössle et al., arXiv:1309.1245, 2013).", "A measured gap includes the effects of vibrations and of spin–orbit coupling, which usually narrow it, and an optical one is lower again by the exciton's binding. Where the gap is indirect, a value that isn't said to be direct or indirect may be the lowest direct gap.", "Measured on SrTiO3 (Pm-3m): band gap 3.2 eV (powder, photoelectrochemical photocurrent spectrum).", "Measured on SrTiO3 (perovskite, Pm-3m): band gap 3.25 eV (ellipsometry).", "Measured on SrTiO3 (perovskite): band gap 3.2 eV (n-type anode, band-gap light photon energy).", "Measured on SrTiO3 (cubic perovskite, Pm-3m): smallest direct gap 3.77 eV (single crystal, 300 K, spectroscopic ellipsometry).", "Measured on SrTiO3 (cubic perovskite): smallest direct gap 3.75 eV (298 K, Gamma-Gamma).", "Measured on SrTiO3 (cubic perovskite, Pm-3m): smallest direct gap 3.75 eV."], "ground_state": {"method": "r²SCAN", "program": "dft", "energy_above_hull_meV_per_atom": 0, "band_gap_eV": 2.31, "magnetic_order": "none"}, "notes_on_the_results": {"notes": ["Other k-points, in another valley or along a flat band, lie so near an edge in energy that whether the gap is direct is too close to tell. Taken at face value, the valence band is 0.01 eV lower at a point near k = (0, 0.33, 0) than at Γ.", "On 64 k-points, with the screening and the empty bands cut off at 100 eV, G₀W₀'s gap is an unconverged 3.49 eV between the final edge states. Extrapolating the mesh, from 16 and 64 points, changes that by +0.02 eV. The DFT code's own correction for the incomplete basis, taken from two further runs on that finer mesh, one without it and one with it and with the program's own choice of bands and screening cutoff, changes it by −0.01 eV. The numerical error is about ±0.25 eV, mostly from the basis. The basis's share of that error isn't measured for this crystal, but is taken as 40% of the correction, and at least 0.25 eV.", "The compact d levels of Ti converge very slowly with the basis in GW, so where they form a band edge, the gap rests on the DFT code's correction for that basis, and may be off by a few tenths of an eV. Its accuracy isn't established for Ti, where the error may be larger.", "Spin–orbit coupling changes r²SCAN's gap by under 0.02 eV.", "As is usual, this G₀W₀ takes only the self-energy's diagonal, and linearises the quasiparticle equation. The weights Z are from the runs without the basis correction.", "The DFT code gives the quasiparticle levels and their correction for the basis, and our own scripts extrapolate them in k-points and interpolate them onto a denser mesh of k-points.", "The remaining notes are on the crystal's structure and ground state.", "The crystal's relaxation began in space group Pnma with 20 atoms in the primitive cell, and ended within 0.03 Å of the higher symmetry of space group Imma."]}, "run_times": {"this_property": ["G₀W₀@r²SCAN quasiparticle energies with their ground state, 2 runs (10 atoms, 311 bands, 100 eV screening cutoff): 11 s (16 k-points) and 35 s (4×4×4 k-mesh) on 4 vCPUs (AMD EPYC).", "r²SCAN single point with band energies (10 atoms, 4×4×4 k-mesh, bands at 9 k-points): 6 s on 4 vCPUs (AMD EPYC).", "G₀W₀@r²SCAN quasiparticle energies without the basis correction, with their ground state (10 atoms, 4×4×4 k-mesh, 311 bands, 100 eV screening cutoff): 2.1 min on 4 vCPUs (Intel Xeon).", "G₀W₀@r²SCAN quasiparticle energies with the basis correction, with their ground state (10 atoms, 4×4×4 k-mesh, 227 bands, 100 eV screening cutoff): 2.1 min on 4 vCPUs (Intel Xeon).", "r²SCAN+SOC single point with band energies (10 atoms, 4×4×4 k-mesh, with a search for the band edges over many further k-points): 7 s on 16 vCPUs (AMD EPYC).", "Together these used 23 vCPU-minutes."]}}